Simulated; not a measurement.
{"formula": "Hf2Fe3Ir", "space_group": "P6_3/mmc", "property": "Bader charges", "method": {"name": "r²SCAN, with Bader's analysis of the density", "program": "our DFT code", "known_error": "In our tests on over 100 crystals, our DFT code's and VASP's mean charges of an element differed by 0.01 e in the median, and by about 0.3 e at most, in perchlorates, where our DFT code's match a calculation with all the electrons."}, "notes": ["A Bader charge is not an oxidation state: in a salt it's usually smaller, and in an alloy it also counts how the atoms share the space.", "Our own script averages the atoms' charges, and gives any maximum of the density on a bond between two like atoms of a non-metal or metalloid to those atoms.", "Electrons between the atoms, as in an electride, count as an atom's unless the density has a maximum there.", "The values leave out spin–orbit coupling.", "The remaining notes are on the crystal's structure and ground state.", "r²SCAN puts the magnetic metals Cr, Fe and Co too low in energy beside many of their compounds, so one that has been made can seem unstable, most of all where that element is among its competing phases.", "r²SCAN can give a metal moments that are too large, or that the real one lacks, and can choose the wrong order."], "structure": {"cell": {"a": 4.951, "c": 8.391}, "sites": [["Hf", "4f", "1/3", "2/3", 0.0644], ["Fe", "6h", 0.8281, 0.6562, 0.25], ["Ir", "2a", 0, 0, 0]], "relaxed_in": "r²SCAN", "starting_structure": "a calculated one from the Alexandria database"}, "values": {"mean_charges_e": {"Hf": 1.47, "Fe": -0.34, "Ir": -1.92}, "mean_basin_volumes_Å3": {"Hf": 13.8, "Fe": 13.4, "Ir": 21.5}}, "ground_state": {"method": "r²SCAN", "program": "our DFT code", "energy_above_hull_meV_per_atom": 38, "magnetic_order": "antiferromagnetic"}, "run_times": {"this_property": ["Our DFT code, r²SCAN single point with Bader charges (12 atoms, 600 k-points, spin-polarised): 55 s on 16 vCPUs (AMD EPYC)."]}}